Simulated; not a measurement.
{"formula": "ZrCoSb", "space_group": "F-43m", "property": "the elastic constants, and the bulk, shear and Young's moduli", "method": {"name": "small strains, starting from the crystal as relaxed in optB86b-vdW", "program": "VASP 6.6.1", "run_in": "optB86b-vdW", "as_run": ["VASP strained the relaxed crystal, in optB86b-vdW."], "in_general": "The cell is strained slightly along each independent direction, its atoms are relaxed, and the elastic constants are read from the stresses, in the ground state's own method and magnetic order. The moduli are Hill's means for a dense polycrystal at 0 K. They say how a perfect crystal gives at first, and nothing of when it yields or breaks. Our DFT code, VASP or ABINIT gives the forces and stresses, and our own scripts fit the constants to them. Outside our DFT code they also relax the atoms, and they correct VASP's stress for its cutoff."}, "notes": ["VASP strained the relaxed crystal, in optB86b-vdW."], "structure": {"cell": {"a": 6.059}, "sites": [["Zr", "4a", 0, 0, 0], ["Co", "4c", 0.25, 0.25, 0.25], ["Sb", "4b", 0.5, 0.5, 0.5]], "relaxed_in": "optB86b-vdW", "starting_structure": "a calculated one from the Open Quantum Materials Database"}, "values": {"bulk_modulus_in_GPa": 143, "shear_modulus_in_GPa": 81, "Young's_modulus_in_GPa": 204}, "notes_on_the_results": {"notes": ["Elastic constants in GPa (atoms relaxed under strains of about 1%): C₁₁ = 279, C₁₂ = 74.4, C₄₄ = 68.6.", "A polycrystal, by Hill's mean: bulk modulus 143 GPa, shear modulus 80.6 GPa, Young's modulus 204 GPa, Poisson's ratio 0.26."]}, "run_times": {"this_calculation": ["The learned potential PET-OMat, finite-difference Hessian to precondition DFT's relaxation, 2 runs (3 atoms): 8 s each on 4 vCPUs (Intel Xeon).", "VASP, optB86b-vdW relaxation in a fixed cell for the elastic constants, 2 runs (3 atoms, 7×7×7 k-mesh, 3 steps): 88 to 99 s each on 16 vCPUs.", "Together these used 51 vCPU-minutes."]}}